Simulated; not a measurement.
{"formula": "ZrMo2O8", "space_group": "C2/m", "property": "core-level shift in X-ray photoemission", "of": {"line": "Mo 3d", "reference": "molybdenum, in space group 229"}, "method": {"name": "r²SCAN without spin–orbit coupling, with a core electron taken out of one atom in a supercell of 66 atoms, and the valence electrons relaxed (ΔSCF). Our own script subtracts the reference crystal's result", "program": "VASP 6.6.1, with our DFT code and pydefect 0.10.1 for a charged supercell's images", "known_error": "In our tests on 16 lines of oxides with a gap, 11 shifts were 0.4 to 1.5 eV above the measured ones, by 1.1 on average, and the others, which were Ti's and those of the narrow-gap Bi₂O₂Se, were up to 0.8 below them."}, "notes": ["The hole leaves the supercell charged. The screening part includes a correction of +0.49 eV for its periodic images, with the electrons' permittivity of 3.7 to 4.5 that our DFT code gives in r²SCAN.", "Counted from the valence band's top, as the known error's measurements of such crystals are too, a shift tells as much of that top as of the atom's charge. Counted from the Fermi level, as most spectra are, the line would lie higher by up to that top's real distance from the conduction band. The top is r²SCAN's, whose error differs between kinds of state, so a small shift between two crystals with unlike tops may be the functional's.", "A positive shift is a higher binding energy than the reference's. The initial-state part is from the level's depth in the ground state, and the screening part is positive where the hole is screened less well than in the reference. Satellites, vibrations and surfaces are left out.", "The level's depth is from the crystal's own cell, and the screening part from two runs of the supercell with the same settings, with the hole and without. There the hole's atom is a species of its own, and the others may have softer PAW files.", "The reference was calculated at its measured structure.", "The remaining notes are on the crystal's structure and ground state.", "In a wide-gap oxide of Ti, V, Nb, Ta, Mo or W, the gap in r²SCAN+rVV10 is typically 0 to 15% below the measured edge of absorption, by our tests."], "caution": "The crystal's structure or ground state is in some doubt; see the notes after the results.", "structure": {"cell": {"a": 9.713, "b": 6.024, "c": 5.384, "beta": 94.35}, "sites": [["Zr", "2a", 0, 0, 0], ["Mo", "4i", 0.3452, 0, 0.3171], ["O", "4i", 0.1612, 0, 0.2839], ["O", "4i", 0.3882, 0, 0.6324], ["O", "8j", 0.107, 0.2446, 0.8243]], "relaxed_in": "r²SCAN+rVV10", "starting_structure": "a calculated one from the Materials Project"}, "values": {"binding_energy_from_the_valence_band_top_eV": 229.65, "binding_energy_shift_eV": 1.75, "initial_state_part_eV": -0.16, "screening_part_eV": 1.9, "counted_from": "the valence band's top", "reference_counted_from": "the Fermi level"}, "ground_state": {"method": "r²SCAN+rVV10", "program": "our DFT code", "energy_above_hull_meV_per_atom": 26, "magnetic_order": "none"}, "notes_on_the_results": {"notes": ["The remaining notes are on the crystal's structure and ground state.", "The crystal's relaxation moved far from the starting structure.", "The crystal lies 26 meV per atom above another structure of this formula, a measured one (COD 1540280) in space group C2/c."]}, "run_times": {"this_property": ["Our DFT code, r²SCAN DFPT permittivity and Born charges with their ground state (11 atoms, 72 k-points, 288-point k-mesh for the field's response in a reduced basis): 72 s on 16 vCPUs (AMD EPYC).", "pydefect, image-charge correction: 1 s on 4 vCPUs (Intel Xeon).", "Its runs, timed or not, include those on its reference."]}}